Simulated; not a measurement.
{"formula": "TlCu(CO3)(OH)", "space_group": "P6_3/m", "property": "effective masses", "method": {"name": "r²SCAN+rVV10 without spin–orbit coupling or phonons, as the bare bands' conductivity masses, averaged over each edge's carriers at 300 K", "program": "The DFT code and BoltzTraP2 26.3.1"}, "notes": ["A carrier's mass is the harmonic mean over directions.", "The distance to the next band is the least at one k-point, among the states within 0.1 eV of the edge.", "A density-of-states mass is that of one band with both spins which would hold as many carriers.", "Spin–orbit coupling on its heavy atoms can change the masses markedly.", "The moments are held in their order, which a real crystal may have lost at 300 K. Another order, even of nearly the same energy, can halve or double a heavy mass.", "Values are capped at 50 mₑ. A heavier mass is only rough, and the interpolation's noise can make it far too light.", "The remaining notes are on the crystal's structure and ground state.", "r²SCAN binds monovalent Cu in oxides too weakly against divalent Cu and the metal, by about 0.1 eV for each Cu atom in our test against measurement. So it makes Cu₂O unstable against CuO and Cu, though the real one is stable.", "Without a U, the gap in r²SCAN+rVV10 of a compound with moments on an open d shell can be several times too narrow.", "r²SCAN+rVV10 can choose the wrong magnetic order, or give one to a crystal that really has none."], "caution": "Some of these results are doubtful; see the notes after them.", "structure": {"cell": {"a": 10.808, "c": 6.025}, "sites": [["Tl", "6h", 0.1319, 0.2789, 0.25], ["Cu", "6g", 0.5, 0, 0], ["H", "6h", 0.1972, 0.5989, 0.25], ["C", "6h", 0.4296, 0.1948, 0.25], ["O", "6h", 0.1125, 0.5057, 0.25], ["O", "6h", 0.3892, 0.2866, 0.25], ["O", "12i", 0.147, 0.6986, 0.5631]], "relaxed_in": "r²SCAN+rVV10", "starting_structure": "a calculated one from the Materials Project"}, "values": {"electron_mass_mₑ": 31, "electron_masses_by_direction_mₑ": {"in the ab plane": "over 50", "along c": 17}, "electron_density_of_states_mass_mₑ": 14, "effective_density_of_conduction_states_at_300_K_per_cm3": 1.3e+21, "conduction_bottom_at": "H", "distance_to_the_next_conduction_band_of_its_spin_eV": 0.0, "distance_to_the_conduction_bottom_of_the_other_spin_eV": 1.33, "hole_mass_mₑ": 4.2, "hole_masses_by_direction_mₑ": {"in the ab plane": 9.9, "along c": 1.9}, "hole_density_of_states_mass_mₑ": 4.2, "effective_density_of_valence_states_at_300_K_per_cm3": 2.2e+20, "valence_top_at": "Γ", "distance_to_the_next_valence_band_of_its_spin_eV": 0.0, "distance_to_the_valence_top_of_the_other_spin_eV": 0.09}, "ground_state": {"method": "r²SCAN+rVV10", "program": "dft", "energy_above_hull_meV_per_atom": 14, "magnetic_order": "ferromagnetic", "kind_of_order_is_decided_in_this_method": false}, "notes_on_the_results": {"notes": ["Electrons, whose edge lies at H: 52 mₑ in the ab plane and 17.4 along c, with a harmonic mean of 31.2. Their density-of-states mass, that of one band with both spins which would hold as many carriers as all their valleys do, is 14.1 mₑ. Two bands of one spin meet at the edge, to within 5 meV. The other spin's edge lies about 1.33 eV higher.", "Two bands of one spin meet at the valence top, to within 5 meV.", "The gap of these bands, 1.54 eV, is well under HSE06's, 3.91, but HSE06 can overstate the gaps of such compounds, so either may be the nearer.", "The remaining notes are on the crystal's structure and ground state.", "The magnetic order is undecided, since the lowest states are too close to rank with confidence."], "on_the_method": {"known_error": "We have no test on magnets or on bands as narrow as its electrons' and holes', whose masses depend strongly on the functional, and whose real carriers often hop as small polarons."}}, "run_times": {"this_property": ["r²SCAN+rVV10 single point with band energies, 7 runs (48 atoms, 96 k-points, spin-polarised): from 39 s (bands at 16 k-points) to 2.7 min (bands at 160 k-points) on 16 vCPUs (AMD EPYC), summing to 14 min.", "BoltzTraP2, band interpolation and Boltzmann transport (48 atoms, 17 bands, 189 irreducible k-points): 7 s on 4 vCPUs (AMD EPYC).", "Together these used 3.7 vCPU-hours."]}}